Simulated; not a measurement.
{"formula": "Tl5AsBr8", "space_group": "F-43m", "property": "refractive index and optical absorption", "method": {"name": "r²SCAN+rVV10 by independent particles, moved to HSE06's gap, without excitons, local fields, phonons or spin–orbit coupling", "program": "dft", "known_error": "In our tests on 54 crystals with direct gaps over 1.2 eV, it missed the refractive index measured below the gap by 3% on average, while Abbe numbers were about a quarter too high, and absorption near the edge was often only half the measured."}, "notes": ["The onsets share the error of HSE06's gap. In our tests on 150 semiconductors to which it gave 1 to 4 eV, HSE06 missed the measured gap by 0.3 eV on average, and was up to about 1 eV too narrow in ionic ones.", "In our tests on five halides of Tl or Pb, HSE06's gap with the coupling was 0.4 to 1.0 eV narrower than the measured one.", "The remaining notes are on the crystal's structure and ground state.", "Without spin–orbit coupling, the gap in r²SCAN+rVV10 of a halide of Tl or Pb is typically about 10% too narrow."], "caution": "Some of these results are doubtful; see the notes after them.", "structure": {"cell": {"a": 13.106}, "sites": [["Tl", "4a", 0, 0, 0], ["Tl", "16e", 0.6243, 0.6243, 0.6243], ["As", "4c", 0.25, 0.25, 0.25], ["Br", "16e", 0.3608, 0.3608, 0.3608], ["Br", "16e", 0.8609, 0.8609, 0.8609]], "relaxed_in": "r²SCAN+rVV10", "starting_structure": "a calculated one from the Alexandria database"}, "values": {"refractive_index_at_long_wavelengths": 2.12, "electronic_permittivity": 4.52, "refractive_index_at_589_nm": 2.33, "abbe_number": null, "onset_of_direct_absorption_at_1_per_μm_eV": 2.69, "onset_above_band_gap_eV": 0.13, "onset_of_direct_absorption_at_10_per_μm_eV": 2.83, "direct_absorption_at_589_nm_per_μm": 0, "efficiency_of_an_ideal_solar_cell_0.5_μm_thick_by_direct_absorption_percent": 8.5}, "ground_state": {"method": "r²SCAN+rVV10", "program": "dft", "energy_above_hull_meV_per_atom": 130, "magnetic_order": "none"}, "notes_on_the_results": {"notes": ["Every transition is moved up by 0.39 eV, which makes the least direct gap 2.69 eV, as in HSE06. The band gap in HSE06 is 2.56 eV, and without phonons nothing is absorbed between the two.", "The transition across r²SCAN+rVV10's least direct gap, at Γ, is allowed: its Kane energy 2|p|²/m is 1.57 eV, as a mean over polarisations. That is summed over the 3 transitions within about 0.03 eV of the lowest.", "Up to 10 eV, the mean ε₂, smoothed by 0.1 eV, has 6 peaks, of which the lowest in energy and the most prominent are 4.3 at 3.0 eV, 4.7 at 3.4 eV, 7.5 at 6.0 eV and 7.7 at 7.0 eV.", "The index rises by 0.2869 from 656 to 486 nm, for an Abbe number of 4.6, which doesn't count, since the crystal absorbs at or near those wavelengths.", "Sunlight (AM1.5G) offers 5.5 mA/cm² above the band gap of 2.56 eV, of which a film 500 nm thick on a mirror, with no reflection at its front, absorbs 4.1 by direct transitions. With only the radiative loss of a perfect absorber with that gap, a film's efficiency would be 8.5%.", "Spin–orbit coupling, which is left out, narrows the least direct gap by 0.10 eV, and may move the onsets by as much."]}, "run_times": {"this_property": ["HSE06 single point with band energies (14 atoms, 16 k-points, bands at 2 k-points): 31 s on 16 vCPUs (Intel Xeon).", "r²SCAN+rVV10 single point with independent-particle optics (14 atoms, 3×3×3 k-mesh, 162 bands, k·p interpolation between the k-points): 81 s on 4 vCPUs (Intel Xeon).", "r²SCAN+rVV10 single point with independent-particle optics (14 atoms, 3×3×3 k-mesh, 1 k-point for the optics, 31 empty bands): 32 s on 4 vCPUs (Intel Xeon).", "Together these used 16 vCPU-minutes."]}}